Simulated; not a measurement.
{"formula": "ScRu2Si2", "space_group": "I4/mmm", "property": "relaxed structure and formation energy", "method": {"name": "r²SCAN", "program": "dft", "known_error": "On alloys and other crystals with few anions or none in our tests, it missed measured formation enthalpies by 0.05 eV per atom and volumes by 1.5% on average. Its competing phases and elements may have used any of our builds. Put on one zero, their energies agreed within 0.13 meV per atom in nine of ten, but about one magnetic run in fifty ended in another state."}, "notes": ["A learned potential took the relaxation's first steps, and DFT finished it. No distortion of lower symmetry was looked for, except any that an order of spins or orbitals brings, so the crystal may be unstable against one.", "The hull is built from a list of measured and predicted phases of these elements, in the same method. Most of those were relaxed by a learned potential and then loosely by DFT, which in a few left the potential's cell as it was.", "In our tests the cohesive energies of 22 transition metals missed by 0.4 eV per atom on average, and a compound carries its elements' errors in proportion.", "The states at the Fermi level are averaged over about 0.1 eV.", "The formation energy is relative to hcp Sc (ferromagnetic in r²SCAN, unlike the real metal; the moments lower that metal by about 40 meV per Sc atom), hcp Ru and diamond Si."], "structure": {"cell": {"a": 4.117, "c": 9.246}, "sites": [["Sc", "2a", 0, 0, 0], ["Ru", "4d", 0, 0.5, 0.25], ["Si", "4e", 0, 0, 0.3704]], "relaxed_in": "r²SCAN", "before_relaxation": {"source": "a calculated one, made by putting other elements into a structure from the Materials Project or the Crystallography Open Database and relaxing it with the learned potential PET-OMat", "space_group": "I4/mmm", "cell": {"a": 4.123, "c": 9.354}, "sites": [["Sc", "2a", 0, 0, 0], ["Ru", "4d", 0, 0.5, 0.25], ["Si", "4e", 0, 0, 0.3719]]}}, "values": {"formation_energy_eV_per_atom": -0.85, "energy_above_hull_meV_per_atom": 26, "cohesive_energy_eV_per_atom": 6.04, "band_gap_eV": 0.0, "states_at_fermi_level_per_eV_per_atom": 0.48, "unenhanced_sommerfeld_coefficient_mJ_per_K2_per_mol_of_atoms": 1.14, "density_g_per_cm3": 6.43, "volume_Å3_per_atom": 15.67, "magnetic_order": "none", "dimensions_of_bonding": 3, "is_polar": false, "nearest_neighbours_Å": {"Ru–Si": 2.34, "Sc–Ru": 3.1}, "neighbours": {"Sc": "8 Ru at 3.10 Å and 8 Si at 3.15 Å", "Ru": "4 Si at 2.34 Å, 4 Ru at 2.91 Å and 4 Sc at 3.10 Å [distorted cuboctahedron]", "Si": "4 Ru at 2.34 Å, 1 Si at 2.40 Å and 4 Sc at 3.15 Å"}, "lowest_mixture_of_other_formulas": [{"formula": "Sc2Ru3Si4", "space_group": "C2/c", "share_of_atoms": 0.45, "formation_energy_eV_per_atom": -0.931}, {"formula": "ScRu4Si3", "space_group": "I4_1/amd", "share_of_atoms": 0.4, "formation_energy_eV_per_atom": -0.778, "structure_is_from": "our own calculations"}, {"formula": "ScRuSi", "space_group": "P-62m", "share_of_atoms": 0.15, "formation_energy_eV_per_atom": -0.969, "structure_is_from": "the Materials Project"}], "energy_above_that_mixture_meV_per_atom": 26}, "notes_on_the_results": {"notes": ["Another structure of this formula, one built by analogy in space group Pbcm, lies 12 meV per atom below the crystal. That structure has a formation energy of −0.861 eV per atom and 14.6 Å³ per atom, and is listed with 20 atoms in its primitive cell. On its own mesh of k-points, that structure's gap is zero in r²SCAN.", "The relaxed crystal is itself among the listed phases, one built by analogy with a form of LuRu₂Si₂.", "No lower state came from starting with parallel or opposed spins."]}, "run_times": {"relaxation_and_ground_state": ["The learned potential PET-MAD, first guess at the structure, which DFT may not use (5 atoms): 14 s on 4 vCPUs (AMD EPYC).", "r²SCAN single point, 11 runs: from 3 s (5 atoms, 392 k-points, light settings) to 12 s (5 atoms, 1,152 k-points) on 4 vCPUs, summing to 70 s.", "r²SCAN single point (10 atoms, 256 k-points, spin-polarised, light settings): 7 s on 16 vCPUs (AMD EPYC).", "r²SCAN relaxation (5 atoms, 512 k-points, 5 steps): 3 s on one H100 GPU.", "r²SCAN single point with band energies (5 atoms, 600 k-points, bands at 284 k-points): 16 s on 4 vCPUs (Intel Xeon Platinum 8488C).", "Together these used 8.5 vCPU-minutes and 3 s of an H100."]}}